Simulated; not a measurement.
{"formula": "VTeF2", "space_group": "P2/c", "property": "orbital make-up of the electronic states", "method": {"name": "r²SCAN+U+rVV10 (U = 1 eV on V), with Löwdin's projections of the states", "program": "our DFT code", "known_error": "In our tests on eleven compounds of Cr to Ni, VASP's U, which acts on other orbitals than our DFT code's, gave the d states 1 to 9 points more of the valence edge, in one made the lowest empty state another band's, and moved the d states' centre up by up to 0.4 eV and the anion's p down by up to 0.6 in the five where those were compared, while another choice of orbitals often changes a share by 10 to 60% of itself."}, "notes": ["Our DFT code projects the states on free atoms' orbitals, made orthogonal by Löwdin's method, and our own script averages over energy, so counts and shares are approximate.", "A shell's centre is the mean energy of the middle 80% of its filled states, over all its element's atoms, and its marks are the means around their 10% and 90% points. Its count includes its share of the bonds, so a formally empty shell has one too.", "What a shell has below the lowest energy that is counted, as in the 2s bands of N, O and F, is left out, so its count can be short.", "Energies are from the Fermi level, and states are counted down to −12 eV, or −17 for Te 5s. A shell may have gaps between its marks, so its centre is a mean and needn't be a level. Weight in a distant band can pull a mark far out, and the centre too.", "The U lowers the filled states of the shell that it acts on and raises the empty ones, so these figures depend on its size.", "Densities of states are of both spins, and are converged to about 5%, except beside narrow peaks and in dips. Those at the Fermi level are averaged over about 0.1 eV, so beside a steep edge they take in its tail.", "The rest of the states lies in shells that aren't named, such as most elements' outer s, or in no orbital, as between the atoms. Most metals' empty p shells aren't projected on, so their neighbours' counts and shares take in part of that weight.", "These states are calculated without spin–orbit coupling, which would split Te 5p.", "The remaining notes are on the crystal's structure and ground state.", "r²SCAN+U+rVV10 can choose the wrong magnetic order, or give one to a crystal that really has none.", "With a U, an order of the d orbitals can distort a crystal far more than it really does."], "caution": "The crystal's structure or ground state is in some doubt; see the notes after the results.", "structure": {"cell": {"a": 8.211, "b": 3.097, "c": 5.831, "beta": 95.02}, "sites": [["V", "2e", 0, 0.2456, 0.25], ["Te", "2f", 0.5, 0.0088, 0.25], ["F", "4g", 0.1151, 0.2557, 0.9398]], "relaxed_in": "r²SCAN+U+rVV10 (U = 1 eV on V)", "starting_structure": "a calculated one from the Alexandria database"}, "values": {"filled_shells": {"V 3d": {"electrons_per_atom": 3.4, "centre_eV": -1.22, "lower_mark_eV": -7.0, "upper_mark_eV": -0.3}, "Te 5s": {"electrons_per_atom": 1.9, "centre_eV": -11.18, "lower_mark_eV": -13.2, "upper_mark_eV": -6.5}, "Te 5p": {"electrons_per_atom": 4.0, "centre_eV": -2.62, "lower_mark_eV": -5.9, "upper_mark_eV": -0.6}, "F 2p": {"electrons_per_atom": 5.6, "centre_eV": -6.66, "lower_mark_eV": -7.6, "upper_mark_eV": -5.6}}, "states_at_the_fermi_level_per_eV_per_atom": 0.2, "mean_states_per_eV_per_atom_in_ranges_from_the_fermi_level": {"−1.5 to 0 eV": 0.71, "−0.3 to 0 eV": 0.31, "0 to 0.3 eV": 0.17, "0 to 1.5 eV": 0.13}, "shares_at_the_fermi_level_percent": {"Te 5p": 67, "V 3d": 26, "Te 5s": 3, "F 2p": 2, "the rest": 2}, "states_at_the_fermi_level_per_eV_per_atom_of_its_element": {"V 3d": 0.2, "Te 5s": 0.024, "Te 5p": 0.53, "F 2p": 0.008}}, "ground_state": {"method": "r²SCAN+U+rVV10", "program": "our DFT code", "energy_above_hull_meV_per_atom": 147, "magnetic_order": "antiferromagnetic"}, "notes_on_the_results": {"notes": ["Within 1.5 eV of the Fermi level the density of states, per eV and atom and averaged over about 0.1 eV, is highest (2.60) at −0.60 eV. It stays above half of that from −0.68 to −0.43 eV. Within 1.5 eV of the Fermi level it is lowest (0.076) at +1.45 eV.", "The remaining notes are on the crystal's structure and ground state.", "The crystal's relaxation began in space group R-3m with 4 atoms in the primitive cell, and didn't keep that symmetry.", "The electrons with a U may settle in several states, and this is the lowest that a search found in this cell.", "The crystal comes out as a metal with its U, which suits insulators: a U favours moments, and an order of charges or orbitals that would open a gap can be missed."]}, "run_times": {"this_property": ["Our DFT code, r²SCAN+U+rVV10 single point with density of states (16 atoms, 180 k-points, 1,056-point k-mesh for the density of states, spin-polarised): 1.7 min on 16 vCPUs (AMD EPYC)."]}}